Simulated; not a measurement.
{"formula": "CsPaSe2Cl", "space_group": "P2_1/m", "property": "relaxed structure and formation energy", "method": {"name": "r²SCAN+rVV10", "program": "dft", "known_error": "On compounds of Pa to Cm in our tests, with or without rVV10, it missed over 50 measured formation enthalpies by 0.07 to 0.08 eV per atom and 147 volumes by 2.2% on average. Its competing phases and elements may have used any of our builds. Put on one zero, their energies agreed within 0.13 meV per atom in nine of ten, but about one magnetic run in fifty ended in another state."}, "notes": ["The values with spin–orbit coupling rest on a further run, with no atom moved and the spins started along c. All the others leave it out. With Pa to Cm we haven't tested the coupling's effect on the formation energy against measurement, and it can differ much between functionals and between programs.", "The hull is built from a list of measured and predicted phases of these elements, in the same method. Most of those were relaxed by a learned potential and then loosely by DFT, which in a few left the potential's cell as it was.", "In our tests the cohesive energies of Th to Cm missed by up to 1 eV per atom.", "A label such as Se1 counts that element's sites, in the structure's order.", "The formation energy is relative to bcc Cs, tetragonal Pa, trigonal Se and Cl₂ molecules.", "Our list of phases has no other structure of this formula, so none was compared.", "Few compounds of Pa have been made, so a missing competing phase is likelier than usual.", "A partly filled 5f shell has several states in r²SCAN, and a calculation can end in one that is up to 0.1 eV per atom above the lowest, with another gap and another ranking of the magnetic orders.", "The moments on protactinium are the spins alone, without the orbital moment, which opposes the spin and is usually as large or larger. The real moments on protactinium, and their order, may be quite different, or they may vanish.", "Protactinium has no stable isotope, so this crystal is radioactive.", "Its gap is called direct or indirect in the zone of the magnetic cell, which is twice as large as the crystal's primitive cell and folds its bands. r²SCAN puts the filled 5f levels of protactinium too high and the empty ones too low, so the real gap may be much wider than r²SCAN's.", "With spin–orbit coupling a gap in r²SCAN+rVV10 is usually too narrow, so it needn't be nearer the real one than the gap without.", "r²SCAN+rVV10 can choose the wrong magnetic order, or give one to a crystal that really has none."], "caution": "Some of these results are doubtful; see the notes after them.", "values": {"formation_energy_eV_per_atom": -1.874, "energy_above_hull_meV_per_atom": 45, "cohesive_energy_eV_per_atom": 4.74, "band_gap_eV": 0.76, "gap_is_direct": false, "least_direct_gap_eV": 0.78, "density_g_per_cm3": 5.14, "volume_Å3_per_atom": 36.01, "magnetic_order": "antiferromagnetic", "kind_of_order_is_decided_in_this_method": false, "net_moment_μB_per_formula_unit": 0.0, "formation_energy_with_spin_orbit_eV_per_atom": -1.872, "band_gap_with_spin_orbit_eV": 0.6, "dimensions_of_bonding": 3, "is_polar": false, "nearest_neighbours_Å": {"Pa–Cl": 2.66, "Pa–Se": 2.8, "Cs–Cl": 3.41}, "neighbours": {"Cs": "3 Cl (2 at 3.41 and 1 at 4.01 Å) and 5 Se (1 at 3.66, 2 at 3.70 and 2 at 3.76 Å)", "Pa": "1 Cl at 2.66 Å and 5 Se (2 at 2.80 and 3 at 2.93 Å) [PaClSe₅ octahedron, angles 84 to 99°]", "Se1": "2 Pa at 2.80 Å (99° apart) and 3 Cs (1 at 3.66 and 2 at 3.70 Å)", "Se2": "3 Pa at 2.93 Å and 2 Cs at 3.76 Å", "Cl": "1 Pa at 2.66 Å and 3 Cs (2 at 3.41 and 1 at 4.01 Å)"}, "lowest_mixture_of_other_formulas": [{"formula": "PaSe2", "space_group": "Pnma", "share_of_atoms": 0.6, "formation_energy_eV_per_atom": -1.637, "structure_is_by_analogy": true}, {"formula": "CsCl", "space_group": "Pm-3m", "share_of_atoms": 0.4, "formation_energy_eV_per_atom": -2.341, "structure_is_from": "the Materials Project"}], "energy_above_that_mixture_meV_per_atom": 45}, "structure": {"cell": {"a": 9.139, "b": 4.256, "c": 9.489, "beta": 102.68}, "sites": [["Cs", "2e", 0.1799, 0.25, 0.2899], ["Pa", "2e", 0.6794, 0.25, 0.1424], ["Se", "2e", 0.1338, 0.25, 0.8967], ["Se", "2e", 0.5342, 0.25, 0.8349], ["Cl", "2e", 0.7939, 0.25, 0.4251]], "relaxed_in": "r²SCAN+rVV10", "before_relaxation": {"source": "a calculated one from the Alexandria database", "space_group": "P2_1/m", "cell": {"a": 9.629, "b": 4.231, "c": 9.653, "beta": 105.04}, "sites": [["Cs", "2e", 0.1804, 0.25, 0.2673], ["Pa", "2e", 0.663, 0.25, 0.1512], ["Se", "2e", 0.149, 0.25, 0.87], ["Se", "2e", 0.5416, 0.25, 0.844], ["Cl", "2e", 0.7404, 0.25, 0.4358]]}}, "notes_on_the_results": {"notes": ["DFT reaches this structure both by itself and after a learned potential has taken the relaxation's first steps. No distortion of lower symmetry was looked for, except any that an order of spins or orbitals brings, so the crystal may be unstable against one.", "The lowest orders that were compared lie within 1 meV per magnetic atom of each other, so in this method the crystal would order only below about 10 K, if at all, unless other pairs of spins couple more strongly.", "The crystal's relaxation moved far from the starting structure.", "Through its 5 Se and 1 Cl, Pa shares edges with 4 Pa. That count leaves out Cs.", "The magnetic order is undecided, since the lowest states are too close to rank with confidence.", "The gap depends on the order: in r²SCAN+rVV10 and on the same k-points, another state, with a net moment of 1.0 μB per formula unit, has a gap that is 0.11 eV narrower.", "Spin–orbit coupling changes the gap by at most a third, and on average narrows the direct gaps by under a third of the least one, so the bands are taken not to be inverted by it."]}, "run_times": {"relaxation_and_ground_state": ["The learned potential PET-MAD, first guess at the structure, which DFT may not use (10 atoms): 9 s on 4 vCPUs (Intel Xeon).", "r²SCAN+rVV10 single point, 5 runs (10 atoms): from 19 s to 71 s (both of those: 48 k-points, spin-polarised, light settings) on 4 vCPUs, summing to 2.9 min.", "r²SCAN+rVV10 single point, 29 runs (spin-polarised): from 4 s (10 atoms, 60 k-points, light settings) to 38 s (20 atoms, 72 k-points, light settings) on 16 vCPUs, summing to 8.1 min.", "r²SCAN+rVV10 relaxation, 11 runs (spin-polarised): from 10 s (10 atoms, 120 k-points, 2 steps) to 2.6 min (20 atoms, 30 k-points, 13 steps) on 16 vCPUs, summing to 9.0 min.", "r²SCAN+rVV10 single point (10 atoms, 24 k-points, spin-polarised): 2.1 min on 4 vCPUs (Intel Xeon).", "r²SCAN+rVV10 single point, 3 runs (20 atoms, 30 k-points, spin-polarised, light settings): 20 to 56 s each on 16 vCPUs, summing to 98 s.", "r²SCAN+rVV10 single point with band energies, 3 runs (20 atoms, spin-polarised): from 16 s (3×3×3 k-mesh, bands at 14 k-points) to 3.9 min (60 k-points, bands at 126 k-points) on 16 vCPUs, summing to 5.9 min.", "r²SCAN+rVV10+SOC single point with band energies, 2 runs (20 atoms, 3×3×3 k-mesh): 50 s (with a search for the band edges over many further k-points) and 67 s (bands at 14 k-points) on 16 vCPUs (AMD EPYC).", "Together these used 7.4 vCPU-hours."]}}